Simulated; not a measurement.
{"formula": "Ba2Sr3CaMg2Si4O16", "space_group": "P3m1", "property": "phonon spectrum", "method": {"name": "harmonic phonons by finite displacements in r²SCAN", "program": "Our DFT code for the forces and phonopy 4.13 for the interpolation, with our own scripts for the force constants and sums", "known_error": "In our tests of r²SCAN, 11 of 136 crystals with a measured structure had an imaginary mode, and in 7 crystals whose lowest mode was at 20i to 73i cm⁻¹, VASP's lay within 9 cm⁻¹ of it."}, "notes": ["The force constants are from frozen waves at 4 distinct wavevectors, on a superlattice that is at least 10 Å across.", "The LO–TO splitting is from Born charges and ε∞ found by perturbation theory in our DFT code with r²SCAN.", "The optical frequencies at Γ are without the shift of the longitudinal modes.", "The zone's boundary is listed only where a wave doubles the cell.", "But for a few atoms, the crystal's cell is nearly 2 copies of a smaller one.", "The smaller cell's bands and phonon branches are folded into this one's zone, so a gap may be direct, or a state or mode lie at Γ, only by that folding.", "The dispersion's lines are in the reciprocal axes of the conventional cell, and run from Γ up to the wave that doubles the primitive cell. A point with * is interpolated, which is least sure for the lowest branches, and can make a real mode imaginary. At ζ = 0 the longitudinal modes have their shift for that direction.", "A negative frequency is an imaginary one.", "The remaining notes are on the crystal's structure and ground state.", "The gap in r²SCAN is typically 20 to 30% too narrow, by our tests."], "caution": "Some of these results are doubtful; see the notes after them.", "structure": {"cell": {"a": 5.48, "c": 13.924}, "sites": [["Ba", "1a", 0, 0, 0], ["Ba", "1a", 0, 0, 0.4973], ["Sr", "1b", "1/3", "2/3", 0.1703], ["Sr", "1b", "1/3", "2/3", 0.6682], ["Sr", "1c", "2/3", "1/3", 0.8289], ["Ca", "1c", "2/3", "1/3", 0.3314], ["Mg", "1a", 0, 0, 0.2506], ["Mg", "1a", 0, 0, 0.7471], ["Si", "1b", "1/3", "2/3", 0.3853], ["Si", "1b", "1/3", "2/3", 0.8843], ["Si", "1c", "2/3", "1/3", 0.1157], ["Si", "1c", "2/3", "1/3", 0.6093], ["O", "1b", "1/3", "2/3", 0.5], ["O", "1b", "1/3", "2/3", 0.9991], ["O", "1c", "2/3", "1/3", 0.0006], ["O", "1c", "2/3", "1/3", 0.4935], ["O", "3d", 0.175, 0.825, 0.3382], ["O", "3d", 0.1748, 0.8252, 0.8369], ["O", "3d", 0.8248, 0.1752, 0.163], ["O", "3d", 0.8248, 0.1752, 0.6573]], "relaxed_in": "r²SCAN", "starting_structure": "a calculated one from the Materials Project"}, "values": {"has_imaginary_modes": true, "most_imaginary_frequency_cm-1": -136, "most_imaginary_at": "A", "highest_frequency_cm-1": 1083, "optical_frequencies_at_gamma_cm-1": [-136, 31, 31, 59, 59, 79, 79, 83, 83, 95, 113, 113, 121, 121, 133, 134, 134, 146, 146, 147, 149, 153, 159, 159, 161, 161, 171, 174, 185, 185, 199, 208, 218, 218, 221, 236, 236, 296, 321, 335, 335, 343, 343, 367, 369, 369, 370, 370, 382, 382, 388, 388, 408, 498, 498, 505, 505, 508, 508, 511, 515, 515, 528, 556, 571, 865, 865, 875, 880, 880, 884, 887, 887, 890, 898, 903, 903, 985, 1013, 1019, 1082], "highest_longitudinal_frequency_at_gamma_cm-1": 1083, "frequencies_at_zone_boundary_cm-1": {"A": [-136, 30, 30, 42, 42, 53, 53, 67, 67, 79, 79, 86, 90, 95, 117, 117, 124, 124, 132, 132, 146, 146, 150, 153, 158, 158, 161, 162, 168, 168, 171, 176, 176, 193, 225, 225, 232, 232, 242, 243, 309, 317, 338, 338, 339, 339, 369, 369, 370, 370, 384, 384, 386, 386, 412, 430, 499, 499, 502, 502, 511, 511, 514, 514, 533, 539, 559, 571, 865, 865, 876, 880, 880, 885, 887, 887, 891, 898, 903, 903, 1001, 1016, 1080, 1083], "L": [-74, 35, 62, 76, 81, 94, 100, 101, 104, 109, 121, 122, 123, 133, 135, 137, 143, 147, 150, 153, 161, 162, 164, 168, 171, 185, 186, 200, 205, 208, 218, 222, 230, 237, 238, 242, 246, 256, 264, 271, 283, 286, 318, 327, 333, 333, 334, 340, 343, 348, 378, 379, 386, 391, 421, 424, 492, 494, 506, 511, 516, 517, 521, 523, 529, 533, 548, 550, 862, 865, 869, 876, 879, 884, 887, 903, 905, 916, 958, 970, 986, 1001, 1012, 1022], "M": [-74, 34, 64, 75, 82, 89, 91, 101, 110, 111, 118, 121, 122, 130, 130, 138, 143, 145, 154, 154, 157, 161, 164, 174, 177, 181, 183, 204, 208, 210, 215, 228, 234, 238, 238, 247, 247, 256, 262, 267, 280, 281, 317, 328, 333, 333, 334, 340, 342, 349, 377, 381, 386, 400, 408, 434, 487, 495, 502, 510, 510, 522, 523, 523, 529, 534, 548, 556, 862, 865, 869, 876, 879, 884, 887, 903, 905, 919, 950, 973, 988, 1003, 1005, 1026]}, "dispersion_cm-1": {"(ζ, 0, 0)": {"ζ = 0": [-136, 0, 0, 0, 31, 36, 59, 65, 79, 83, 83, 95, 100, 113, 114, 121, 123, 133, 134, 135, 145, 147, 149, 153, 157, 159, 161, 161, 171, 174, 183, 185, 199, 208, 215, 218, 221, 226, 236, 236, 296, 321, 335, 343, 343, 355, 367, 369, 369, 370, 382, 382, 388, 388, 408, 417, 498, 498, 505, 508, 508, 511, 515, 515, 528, 529, 556, 571, 865, 865, 875, 880, 880, 884, 887, 890, 895, 898, 903, 972, 985, 1013, 1019, 1082], "ζ = 1/4*": [-100, 33, 54, 60, 73, 76, 80, 88, 99, 100, 104, 113, 118, 120, 127, 137, 138, 140, 143, 146, 149, 152, 163, 165, 170, 174, 180, 180, 192, 197, 199, 208, 212, 217, 225, 225, 231, 231, 238, 240, 277, 291, 335, 340, 341, 343, 352, 358, 360, 367, 381, 386, 387, 391, 403, 421, 491, 498, 499, 512, 513, 513, 520, 522, 527, 532, 549, 559, 865, 865, 873, 879, 880, 886, 887, 891, 903, 904, 931, 976, 983, 1005, 1012, 1054], "ζ = 1/2": [-74, 34, 64, 75, 82, 89, 91, 101, 110, 111, 118, 121, 122, 130, 130, 138, 143, 145, 154, 154, 157, 161, 164, 174, 177, 181, 183, 204, 208, 210, 215, 228, 234, 238, 238, 247, 247, 256, 262, 267, 280, 281, 317, 328, 333, 333, 334, 340, 342, 349, 377, 381, 386, 400, 408, 434, 487, 495, 502, 510, 510, 522, 523, 523, 529, 534, 548, 556, 862, 865, 869, 876, 879, 884, 887, 903, 905, 919, 950, 973, 988, 1003, 1005, 1026]}, "(ζ, ζ, 0)": {"ζ = 0": [-136, 0, 0, 0, 31, 36, 59, 65, 79, 83, 83, 95, 100, 113, 114, 121, 123, 133, 134, 135, 145, 147, 149, 153, 157, 159, 161, 161, 171, 174, 183, 185, 199, 208, 215, 218, 221, 226, 236, 236, 296, 321, 335, 343, 343, 355, 367, 369, 369, 370, 382, 382, 388, 388, 408, 417, 498, 498, 505, 508, 508, 511, 515, 515, 528, 529, 556, 571, 865, 865, 875, 880, 880, 884, 887, 890, 895, 898, 903, 972, 985, 1013, 1019, 1082], "ζ = 1/3*": [-17, 64, 67, 69, 74, 79, 104, 114, 118, 121, 121, 124, 126, 128, 131, 136, 139, 153, 160, 167, 174, 176, 176, 185, 187, 194, 199, 203, 216, 217, 222, 224, 228, 232, 240, 242, 244, 244, 246, 249, 258, 261, 298, 321, 339, 340, 343, 351, 365, 375, 378, 380, 391, 393, 393, 415, 497, 497, 500, 500, 515, 516, 521, 527, 533, 539, 546, 552, 863, 866, 877, 878, 881, 882, 894, 898, 901, 917, 966, 968, 989, 995, 1002, 1019], "ζ = 1/2": [-74, 34, 64, 75, 82, 89, 91, 101, 110, 111, 118, 121, 122, 130, 130, 138, 143, 145, 154, 154, 157, 161, 164, 174, 177, 181, 183, 204, 208, 210, 215, 228, 234, 238, 238, 247, 247, 256, 262, 267, 280, 281, 317, 328, 333, 333, 334, 340, 342, 349, 377, 381, 386, 400, 408, 434, 487, 495, 502, 510, 510, 522, 523, 523, 529, 534, 548, 556, 862, 865, 869, 876, 879, 884, 887, 903, 905, 919, 950, 973, 988, 1003, 1005, 1026]}, "(0, 0, ζ)": {"ζ = 0": [-136, 0, 0, 0, 31, 31, 59, 59, 79, 79, 83, 83, 95, 113, 113, 121, 121, 134, 134, 134, 145, 145, 149, 149, 153, 159, 159, 161, 161, 171, 174, 185, 185, 201, 209, 218, 218, 236, 236, 273, 296, 322, 335, 335, 343, 343, 369, 369, 370, 370, 382, 382, 388, 388, 404, 436, 498, 498, 505, 505, 508, 508, 515, 515, 527, 546, 558, 571, 865, 865, 876, 880, 880, 885, 887, 887, 891, 898, 903, 903, 1001, 1016, 1080, 1083], "ζ = 1/4*": [-136, 20, 20, 35, 35, 46, 57, 57, 74, 74, 81, 81, 95, 115, 115, 121, 123, 123, 133, 133, 146, 146, 149, 153, 154, 158, 158, 164, 164, 168, 171, 181, 181, 198, 221, 221, 221, 235, 235, 262, 303, 320, 336, 336, 341, 341, 369, 369, 370, 370, 383, 383, 387, 387, 408, 433, 498, 498, 503, 503, 510, 510, 515, 515, 529, 543, 559, 571, 865, 865, 876, 880, 880, 885, 887, 887, 891, 898, 903, 903, 1001, 1016, 1080, 1083], "ζ = 1/2": [-136, 30, 30, 42, 42, 53, 53, 67, 67, 79, 79, 86, 90, 95, 117, 117, 124, 124, 132, 132, 146, 146, 150, 153, 158, 158, 161, 162, 168, 168, 171, 176, 176, 193, 225, 225, 232, 232, 242, 243, 309, 317, 338, 338, 339, 339, 369, 369, 370, 370, 384, 384, 386, 386, 412, 430, 499, 499, 502, 502, 511, 511, 514, 514, 533, 539, 559, 571, 865, 865, 876, 880, 880, 885, 887, 887, 891, 898, 903, 903, 1001, 1016, 1080, 1083]}}, "density_of_states": {"bin_width_cm-1": 100, "percent_of_modes": [8, 25, 15, 15, 5, 12, 0, 0, 9, 6, 3], "percent_imaginary": 1.2}, "mean_frequency_cm-1": null, "zero_point_energy_meV_per_atom": null, "vibrational_entropy_J_per_K_mol_atoms": null, "isochoric_heat_capacity_J_per_K_mol_atoms": null}, "ground_state": {"method": "r²SCAN", "program": "our DFT code", "energy_above_hull_meV_per_atom": 7, "magnetic_order": "none"}, "notes_on_the_results": {"notes": ["There are imaginary modes at 4 of the 4 wavevectors that were calculated. The lowest calculated mode is 136i cm⁻¹ at A. It has 100% of its kinetic energy on O, and moves the atoms mostly perpendicular to c. O moves furthest. So the crystal would distort at 0 K, unless zero-point motion prevents it. Heat can make such a structure stable, which harmonic phonons can't show.", "The sums over the modes don't count as values, since they need every mode to be real. With every imaginary mode, which is 1.2% of all, taken as a real one of the same size, the sums over the zone give a mean frequency of 392 cm⁻¹, a zero-point energy of 72.9 meV per atom, and at 298 K an entropy of 20.9 and a heat capacity of 18.3 J/(K·mol of atoms). The lowest gap in the spectrum runs from 436 to 487 cm⁻¹."]}, "run_times": {"this_property": ["Our DFT code, r²SCAN single point (28 atoms, 72 k-points): 17 s on 4 vCPUs (AMD EPYC).", "Our DFT code, r²SCAN single point, 176 runs: from 10 s (28 atoms, 72 k-points) to 2.0 min (56 atoms, 36 k-points) on 16 vCPUs, summing to 2.0 h.", "Our DFT code, r²SCAN DFPT permittivity and Born charges with their ground state (28 atoms, 36 k-points, further k-points of its own for the field's response): 31 s on 16 vCPUs (Intel Xeon).", "phonopy, phonon spectrum and thermal properties from given force constants (28 atoms): 8 s on 4 vCPUs (AMD EPYC).", "phonopy, phonon density of states from given force constants (28 atoms): 3 s on 4 vCPUs (AMD EPYC).", "phonopy, phonon dispersion from given force constants (28 atoms): 2 s on 4 vCPUs (AMD EPYC).", "Together these used 32 vCPU-hours."]}}